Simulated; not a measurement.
{"formula": "C30H30N8O6", "space_group": "P-1", "property": "spin–orbit splittings at the band edges", "method": {"name": "r²SCAN with spin–orbit coupling", "program": "dft", "known_error": "In our tests on 11 semiconductors with no atom heavier than tellurium, r²SCAN's split-off energies were typically 5% under the measured ones (in Carrier and Wei, arXiv:cond-mat/0403409), while its gaps are usually too narrow, and its spin splittings have had only one test against measurement (Sakano et al., arXiv:1205.3005)."}, "notes": ["The bands, and so the gap, were made self-consistent with spin–orbit coupling, with no atom moved.", "The crystal has an inversion, which with time reversal keeps every level twofold, so no band's spins are split.", "Coordinates of k are in the reciprocal axes of the conventional cell.", "The remaining notes are on the crystal's structure and ground state.", "In a crystal of molecules, the gap in r²SCAN+rVV10 was typically 35 to 45% narrower than by G₀W₀ in our tests."], "values": {"r²SCAN_gap_without_the_coupling_eV": 2.77, "r²SCAN_gap_with_the_coupling_eV": 2.77, "valence_top_at": "zone-boundary point k = (0, 0.5, −0.5)", "conduction_bottom_at": "near k = (0.5, 0.5, 0.33)", "valence_spin_splitting_meV": 0, "valence_spin_splitting_coefficient_α_eV_Å": 0, "conduction_spin_splitting_meV": 0, "conduction_spin_splitting_coefficient_α_eV_Å": 0}, "structure": {"cell": {"a": 5.892, "b": 7.071, "c": 16.706, "alpha": 91.16, "beta": 80.55, "gamma": 81.46}, "sites": [["C", "2i", -0.0154, 0.0292, 0.2518], ["C", "2i", 0.0098, 0.5751, 0.2621], ["C", "2i", 0.1001, 0.9645, 0.4656], ["C", "2i", 0.1039, 0.1468, 0.0992], ["C", "2i", 0.1783, 0.9102, 0.7973], ["C", "2i", 0.1644, 0.2221, 0.0165], ["C", "2i", 0.2022, 0.6142, 0.12], ["C", "2i", 0.2089, 0.555, 0.2022], ["C", "2i", 0.2189, 0.0223, 0.2207], ["C", "2i", 0.2223, 0.4577, 0.3595], ["C", "2i", 0.281, 0.0813, 0.1423], ["C", "2i", 0.2957, 0.8325, 0.4943], ["C", "2i", 0.4225, 0.4858, 0.225], ["C", "2i", 0.4286, 0.4351, 0.3044], ["C", "2i", 0.492, 0.2223, 0.5702], ["H", "2i", 0.0746, 0.0158, 0.6879], ["H", "2i", 0.0355, 0.8871, 0.4188], ["H", "2i", 0.1586, 0.3624, 0.7513], ["H", "2i", 0.1847, 0.742, 0.9869], ["H", "2i", 0.1693, 0.0859, 0.4362], ["H", "2i", 0.1997, 0.3996, 0.5951], ["H", "2i", 0.2206, 0.4225, 0.4225], ["H", "2i", 0.2387, 0.7001, 0.5169], ["H", "2i", 0.3617, 0.9081, 0.7748], ["H", "2i", 0.3692, 0.6209, 0.0813], ["H", "2i", 0.3533, 0.8983, 0.546], ["H", "2i", 0.3482, 0.9691, 0.2574], ["H", "2i", 0.4089, 0.6189, 0.6757], ["H", "2i", 0.4194, 0.5276, 0.8198], ["H", "2i", 0.4605, 0.0788, 0.1138], ["O", "2i", 0.3383, 0.3579, 0.5476], ["O", "2i", 0.364, 0.2373, 0.986], ["O", "2i", 0.4622, 0.149, 0.6359], ["N", "2i", 0.0068, 0.6627, 0.0953], ["N", "2i", 0.0172, 0.5284, 0.3385], ["N", "2i", 0.0262, 0.7267, 0.0193], ["N", "2i", 0.1224, 0.8505, 0.8719]], "relaxed_in": "r²SCAN+rVV10", "starting_structure": "a measured one from the Crystallography Open Database"}, "ground_state": {"method": "r²SCAN+rVV10", "program": "dft", "energy_above_hull_meV_per_atom": 223, "magnetic_order": "none"}, "notes_on_the_results": {"notes": ["Without the coupling, neither edge is a threefold level that lies clear of the other bands, so no split-off energy is given."]}, "run_times": {"this_property": ["r²SCAN single point, 2 runs (74 atoms): 19 s (16 k-points) and 60 s (60 k-points) on 16 vCPUs (Intel Xeon).", "r²SCAN single point with band energies, 2 runs (74 atoms, 16 k-points): 18 s (bands at 45 k-points) and 19 s (bands at 73 k-points) on 16 vCPUs (AMD EPYC).", "r²SCAN+SOC single point with band energies (74 atoms, 16 k-points, with a search for the band edges over many further k-points): 46 s on 16 vCPUs (AMD EPYC).", "Together these used 43 vCPU-minutes."]}}